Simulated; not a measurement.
{"formula": "CeB6", "space_group": "Pm-3m", "property": "relaxed structure and ground state", "method": {"name": "AM05", "program": "VASP 6.6.1", "in_general": "The crystal is relaxed with density functional theory in VASP, a plane-wave PAW code, using AM05, a GGA functional, with spin. DFT starts from a learned potential's guess (PET-MAD or PET-OMat) where that lies near the starting structure, and from the starting structure too where the guess goes far. A few collinear magnetic orders are tried wherever a moment survives, and the relaxation keeps the starting symmetry unless such an order lowers it. All this is at 0 K, for perfectly ordered crystals, without zero-point energy, spin–orbit coupling, a Hubbard U or long-range dispersion forces. VASP gives the energies, forces and stresses, and our own optimiser moves the atoms and the cell, with the stress corrected for the finite cutoff."}, "notes": ["Ce's 4f electrons are in the valence. Functionals often place such levels poorly, and we haven't tested AM05 on them."], "caution": "Some of these results are doubtful; see the notes after them.", "values": {"volume_Å3_per_atom": 9.76, "density_g_per_cm3": 4.98, "formation_energy_eV_per_atom": -0.495, "band_gap_eV": 0.0, "magnetic_order": "ferromagnetic", "net_spin_moment_μB_per_formula_unit": 0.63, "largest_atomic_spin_moment_μB": 0.56}, "structure": {"cell": {"a": 4.087}, "sites": [["Ce", "1a", 0, 0, 0], ["B", "6f", 0.1983, 0.5, 0.5]], "relaxed_in": "AM05", "starting_structure": "a measured one from the Crystallography Open Database", "before_relaxation": {"space_group": "Pm-3m", "cell": {"a": 4.141}, "sites": [["Ce", "1a", 0, 0, 0], ["B", "6f", 0.2011, 0.5, 0.5]]}}, "measured": ["Measured at 298 K: a = 4.141 Å (Tanaka and Ōnuki, Acta Crystallographica B, 2002; COD 2103136). The relaxed volume is 3.9% smaller. In the measured cell, the relaxed fractional coordinates put every atom within 0.02 Å of its measured place."], "notes_on_the_results": {"notes": ["Relaxed CeB₆: space group Pm-3m, 7 atoms in the primitive cell, 9.76 Å³ per atom, 4.98 g/cm³", "Neighbours: Ce has 24 B at 3.00 Å. B has 5 B (1 at 1.62 and 4 at 1.74 Å) and 4 Ce at 3.00 Å.", "Formation energy: −0.495 eV per atom, from fcc Ce (space group Fm-3m) and α-rhombohedral B (space group R-3m).", "Magnetism: undecided, since the lowest states are too close to rank with confidence. One has opposed spins and no net moment, and the results here are for another, which is ferromagnetic, with a net moment of 0.63 μB per formula unit (μ₀M = 0.108 T). The moments within atomic spheres, whose radii are about 0.4 of each atom's shortest bond and so grow with it, are Ce 0.56 μB.", "This is the lowest state found from five collinear starts. On the structure relaxed from parallel spins, rougher runs with fewer k-points give the states these energies in meV per Ce, by the share of Ce–Ce pairs that are opposed: parallel, 0; 1/3 at 4.09 Å, +3.9; all at 4.09 Å, +4.2; 2/3 at 4.09 Å (0.3 μB on Ce), +10.0. With the full k-points, and relaxed only where that promised a gain, the best other state lies 6.5 meV per Ce higher. The list leaves out the state without moments, which lies at +10.1.", "Band gap (AM05): none, so it is a metal. The density of states at the Fermi level, averaged over about 0.1 eV, is 0.79 per eV per atom. Its spin polarisation is 66%, in favour of the majority spin."]}, "run_times": {"this_calculation": ["VASP, AM05 single point, 10 runs: from 14 s (7 atoms, 500 k-points, light settings) to 2.0 min (14 atoms, 432 k-points, spin-polarised) on 16 vCPUs, summing to 6.4 min.", "The learned potential PET-OMat, finite-difference Hessian to precondition DFT's relaxation, 2 runs (7 atoms): 8 to 9 s each on 4 vCPUs (AMD EPYC).", "VASP, AM05 relaxation, 2 runs (7 atoms, 250 k-points, spin-polarised, 3 steps): 42 s each on 16 vCPUs (Intel Xeon).", "VASP, AM05 single point with band energies (7 atoms, 864 k-points, bands at 78 k-points, spin-polarised): 50 s on 16 vCPUs (AMD EPYC).", "Together these used 2.3 vCPU-hours."]}}